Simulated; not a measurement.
{"formula": "TaRuRhPd", "space_group": "Pmmm", "property": "Bader charges", "method": {"name": "r²SCAN, with Bader's analysis of the density", "program": "our DFT code", "known_error": "In our tests on over 100 crystals, our DFT code's and VASP's mean charges of an element differed by 0.01 e in the median, and by about 0.3 e at most, in perchlorates, where our DFT code's match a calculation with all the electrons."}, "notes": ["A Bader charge is not an oxidation state: in a salt it's usually smaller, and in an alloy it also counts how the atoms share the space.", "Our own script averages the atoms' charges, and gives any maximum of the density on a bond between two like atoms of a non-metal or metalloid to those atoms.", "Electrons between the atoms, as in an electride, count as an atom's unless the density has a maximum there.", "The values leave out spin–orbit coupling."], "structure": {"cell": {"a": 3.771, "b": 3.893, "c": 3.99}, "sites": [["Ta", "1a", 0, 0, 0], ["Ru", "1f", 0.5, 0.5, 0], ["Rh", "1d", 0.5, 0, 0.5], ["Pd", "1g", 0, 0.5, 0.5]], "relaxed_in": "r²SCAN", "starting_structure": "a calculated one from the Alexandria database"}, "values": {"mean_charges_e": {"Ta": 1.53, "Ru": -0.4, "Rh": -0.57, "Pd": -0.56}, "mean_basin_volumes_Å3": {"Ta": 12.4, "Ru": 15.5, "Rh": 15.5, "Pd": 15.2}}, "ground_state": {"method": "r²SCAN", "program": "our DFT code", "energy_above_hull_meV_per_atom": 50, "magnetic_order": "none"}, "run_times": {"this_property": ["Our DFT code, r²SCAN single point with Bader charges (4 atoms, 3,456 k-points): 31 s on 4 vCPUs (AMD EPYC)."]}}